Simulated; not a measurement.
{"formula": "C6H12CuN4OS2", "space_group": "Cc", "property": "orbital make-up of the electronic states", "method": {"name": "r²SCAN+rVV10, with Löwdin's projections of the states", "program": "our DFT code", "known_error": "In our tests on 61 crystals, our DFT code and VASP agreed within 0.05 eV on a centre and 1 point on a share nine times in ten, but another choice of orbitals often changes a share by 10 to 60% of itself, and typically moves a centre by 0.1 eV, or by 0.3 for an early metal's d and 0.7 for a metal's p."}, "notes": ["Our DFT code projects the states on free atoms' orbitals, made orthogonal by Löwdin's method, and our own script averages over energy, so counts and shares are approximate.", "A shell's centre is the mean energy of the middle 80% of its filled states, over all its element's atoms, and its marks are the means around their 10% and 90% points. Its count includes its share of the bonds, so a formally empty shell has one too.", "Energies are from the valence-band top, and states are counted down to −12 eV. A shell may have gaps between its marks, so its centre is a mean and needn't be a level. Weight in a distant band can pull a mark far out, and the centre too.", "The shares of the highest filled and the lowest empty state are means over any states that are degenerate with them. Those within 0.3 eV can differ, since a flatter band nearby can outweigh that state.", "The rest of the states lies in shells that aren't named, such as most elements' outer s, or in no orbital, as between the atoms. Most metals' empty p shells aren't projected on, so their neighbours' counts and shares take in part of that weight.", "The remaining notes are on the crystal's structure and ground state.", "r²SCAN binds monovalent Cu in oxides too weakly against divalent Cu and the metal, by about 0.1 eV for each Cu atom in our test against measurement. So it makes Cu₂O unstable against CuO and Cu, though the real one is stable.", "Without a U, the gap in r²SCAN+rVV10 of a compound with moments on an open d shell can be several times too narrow.", "r²SCAN+rVV10 can choose the wrong magnetic order, or give one to a crystal that really has none."], "caution": "Some of these results are doubtful; see the notes after them.", "values": {"filled_shells": {"Cu 3d": {"electrons_per_atom": 9.3, "centre_eV": -2.17, "lower_mark_eV": -4.8, "upper_mark_eV": -0.6}, "C 2p": {"electrons_per_atom": 2.6, "centre_eV": -5.17, "lower_mark_eV": -8.4, "upper_mark_eV": -3.1}, "O 2p": {"electrons_per_atom": 4.7, "centre_eV": -4.37, "lower_mark_eV": -8.7, "upper_mark_eV": -1.2}, "N 2p": {"electrons_per_atom": 3.8, "centre_eV": -4.82, "lower_mark_eV": -8.4, "upper_mark_eV": -0.6}, "H 1s": {"electrons_per_atom": 0.6, "centre_eV": -5.96, "lower_mark_eV": -10.2, "upper_mark_eV": -2.6}, "S 3p": {"electrons_per_atom": 4.3, "centre_eV": -2.06, "lower_mark_eV": -5.8, "upper_mark_eV": -0.3}}, "shares_within_0.3_eV_of_the_valence_band_top_percent": {"N 2p": 32, "S 3p": 30, "Cu 3d": 25, "O 2p": 2, "H 1s": 2, "C 2p": 2, "the rest": 6}, "shares_within_0.3_eV_of_the_conduction_band_bottom_percent": {"Cu 3d": 56, "N 2p": 26, "C 2p": 2, "H 1s": 2, "S 3p": 2, "the rest": 12}, "shares_of_the_highest_filled_state_percent": {"N 2p": 42, "Cu 3d": 26, "S 3p": 16, "H 1s": 3, "C 2p": 3, "O 2p": 1, "the rest": 9}, "shares_of_the_lowest_empty_state_percent": {"Cu 3d": 57, "N 2p": 26, "C 2p": 2, "H 1s": 2, "S 3p": 1, "the rest": 12}, "other_spins_edge_below_the_valence_band_top_eV": 0.11, "other_spins_edge_above_the_conduction_band_bottom_eV": 2.71, "top_and_bottom_have_opposite_spins": true}, "structure": {"cell": {"a": 7.201, "b": 14.312, "c": 10.845, "beta": 95.77}, "sites": [["Cu", "4a", -0.0054, 0.1564, -0.0015], ["C", "4a", 0.0531, 0.2199, 0.2728], ["C", "4a", 0.0697, 0.0162, 0.8168], ["C", "4a", 0.0658, 0.2771, 0.799], ["C", "4a", 0.093, 0.1801, 0.7479], ["C", "4a", 0.2168, 0.4871, 0.5853], ["C", "4a", 0.2532, 0.0072, 0.8968], ["O", "4a", 0.2256, 0.041, 0.0172], ["N", "4a", 0.03, 0.199, 0.1677], ["N", "4a", 0.1144, 0.2713, 0.9345], ["N", "4a", 0.3133, 0.4387, 0.5326], ["N", "4a", 0.4952, 0.3877, 0.3211], ["H", "4a", 0.0434, 0.175, 0.6494], ["H", "4a", 0.0869, -0.0038, 0.7212], ["H", "4a", 0.0749, 0.3291, 0.9806], ["H", "4a", 0.152, 0.3282, 0.7558], ["H", "4a", 0.2415, 0.1629, 0.758], ["H", "4a", 0.2563, 0.2657, 0.9528], ["H", "4a", 0.2925, 0.0668, 0.4007], ["H", "4a", 0.3356, 0.0247, 0.073], ["H", "4a", 0.3653, 0.0465, 0.8593], ["H", "4a", 0.3569, 0.3898, 0.2881], ["H", "4a", 0.4199, 0.2015, 0.282], ["H", "4a", 0.4668, 0.4698, 0.8518], ["S", "4a", 0.0839, 0.4445, 0.1585], ["S", "4a", 0.0893, 0.2507, 0.4172]], "relaxed_in": "r²SCAN+rVV10", "starting_structure": "a measured one from the Crystallography Open Database"}, "ground_state": {"method": "r²SCAN+rVV10", "program": "our DFT code", "energy_above_hull_meV_per_atom": 201, "magnetic_order": "ferromagnetic", "kind_of_order_is_decided_in_this_method": false}, "notes_on_the_results": {"notes": ["What a shell has below the lowest energy that is counted, as in the 2s bands of N, O and F, is left out, so its count can be short. That limit may run through a band here, so the marks and centres of H 1s may depend on it.", "The remaining notes are on the crystal's structure and ground state.", "Its volume ends 5% smaller than in the measured structure from which it began. The calculation leaves out thermal and zero-point expansion.", "The magnetic order is undecided, since the lowest states are too close to rank with confidence."]}, "run_times": {"this_property": ["Our DFT code, r²SCAN+rVV10 single point with density of states (52 atoms, 48 k-points, 486-point k-mesh for the density of states, spin-polarised): 7.8 min on 16 vCPUs (Intel Xeon)."]}}